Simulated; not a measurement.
{"formula": "Cs4AgI2Cl", "space_group": "P2/m", "property": "band gap", "method": {"name": "HSE06, without phonons or spin–orbit coupling, but for the values that name the coupling", "program": "dft", "known_error": "In our tests on 80 compounds of Cu or Ag, HSE06 missed the measured gap by 0.35 eV on average, and was usually too narrow."}, "notes": ["The change that spin–orbit coupling makes to the gap is from HSE06 made self-consistent with it.", "Coordinates of k are in the reciprocal axes of the conventional cell."], "structure": {"cell": {"a": 9.1, "b": 5.231, "c": 9.097, "beta": 109.26}, "sites": [["Cs", "2m", 0.2268, 0, 0.7332], ["Cs", "2n", 0.2331, 0.5, 0.2549], ["Ag", "1a", 0, 0, 0], ["I", "1e", 0.5, 0.5, 0], ["I", "1g", 0.5, 0, 0.5], ["Cl", "1f", 0, 0.5, 0.5]], "relaxed_in": "r²SCAN+rVV10", "starting_structure": "a calculated one from the Alexandria database"}, "values": {"band_gap_eV": 2.64, "gap_type": "indirect, but nearly direct", "valence_top_at": "zone-boundary point k = (0, 0.5, 0.5)", "conduction_bottom_at": "zone-boundary point k = (0, 0, 0.5)", "least_direct_gap_eV": 2.66, "least_direct_gap_at": "zone-boundary point k = (0, 0.5, 0.5)", "band_gap_with_spin_orbit_eV": 2.63, "least_direct_gap_with_spin_orbit_eV": 2.66}, "ground_state": {"method": "r²SCAN+rVV10", "program": "dft", "energy_above_hull_meV_per_atom": 104, "band_gap_eV": 2.37, "band_gap_with_spin_orbit_eV": 2.36, "magnetic_order": "none"}, "run_times": {"this_property": ["HSE06 single point with band energies (8 atoms, 45 k-points, bands at 9 k-points): 22 s on 32 vCPUs (Intel Xeon).", "HSE06 single point with band energies (8 atoms, 12 k-points, bands at 2 k-points): 13 s on 16 vCPUs (Intel Xeon).", "HSE06+SOC single point with band energies (8 atoms, 12 k-points, bands at 2 k-points): 89 s on 16 vCPUs (Intel Xeon).", "Together these used 39 vCPU-minutes."]}}